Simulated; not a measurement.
{"series": "Crystals in I4/mmm with 2 Ag and 1 X in the primitive cell: Hall coefficients", "what_changes": "the element X, and at times its site or the structure's type", "about": "These values are gathered from the members' own records, and the series may have further members that aren't given here. A pair of members is compared in the methods that have both. The methods disagree on it if two put it in opposite orders, each by more than any stated margin, and it's otherwise too close to tell if one is within that margin. Signs are counted likewise. A percentage is null where the mean size is within the margin. Agreement between methods doesn't show that they're right.", "quantities": [{"quantity": "the mean weak-field Hall coefficient at 295 K, for equal mean free paths, in 1e-10 m³/C", "methods_and_checks": ["Plane-wave PAW DFT, on perfect crystals at zero pressure, some of which may really be disordered, or stable only at another pressure or temperature. The main method is r²SCAN. Every method takes the main one's 0 K lattice. The transport is semiclassical, and the scattering isn't calculated: all states are assumed to have equal paths. The mean is a third of the Hall tensor's trace, and is negative for electrons. Our Hall coefficients missed their lab check, which was fixed beforehand for equal paths. In 15 nonmagnetic compounds at room temperature, two of them silicides and none an aluminide, the main method's differed from the measured ones by a median 59%, with one sign wrong, and 5 of 14 elements' signs were wrong too. For equal times the compounds' differed by 57%, with no sign wrong. With the phonons' own scattering they differed by 39%, with no sign wrong, in the 14 that gave a value. Most of the measurements are of films or were read off figures, and three doubtful ones were left out. Other studies of three of our worst misses, which we looked for only afterwards, differ from those used by up to tenfold and lie nearer to ours, so these figures may overstate our errors up to twofold."], "members": [{"member": "ScAg2 (I4/mmm)", "note": "The mean Hall coefficient's sign depends on the scattering: r²SCAN's for equal paths is the opposite of that for equal times and the phonons' own scattering in r²SCAN, PBEsol and RPBE, and so may be wrong.", "r²SCAN": 0.031, "PBEsol": -0.017, "LAK": -0.031, "HSE06": -0.038, "r²SCAN with spin–orbit coupling": 0.031}, {"member": "YAg2 (I4/mmm)", "r²SCAN": -0.927, "PBEsol": -1.27, "LAK": -0.537, "HSE06": -0.834, "r²SCAN with spin–orbit coupling": -0.913}, {"member": "LuAg2 (I4/mmm)", "r²SCAN": -0.995, "PBEsol": -1.3, "LAK": -0.525, "HSE06": -0.748, "r²SCAN with spin–orbit coupling": -0.926}], "agreement": {"margin": 0.05, "all methods": {"on_each_member's_sign": {"agree": 2, "disagree": 0, "too_close_to_tell": 1}, "on_each_pair's_order": {"agree": 2, "disagree": 1}}, "PBEsol against r²SCAN": {"on_each_member's_sign": {"agree": 2, "disagree": 0, "too_close_to_tell": 1}, "on_each_pair's_order": {"agree": 2, "disagree": 0, "too_close_to_tell": 1}, "mean_difference": -0.232, "mean_absolute_difference_as_percent_of_the_mean_size": 35.6, "mean_absolute_difference_in_changes_between_members_as_percent_of_their_mean_size": 28.8}, "LAK against r²SCAN": {"on_each_member's_sign": {"agree": 2, "disagree": 0, "too_close_to_tell": 1}, "on_each_pair's_order": {"agree": 2, "disagree": 0, "too_close_to_tell": 1}, "mean_difference": 0.266, "mean_absolute_difference_as_percent_of_the_mean_size": 47.2, "mean_absolute_difference_in_changes_between_members_as_percent_of_their_mean_size": 51.9}, "HSE06 against r²SCAN": {"on_each_member's_sign": {"agree": 2, "disagree": 0, "too_close_to_tell": 1}, "on_each_pair's_order": {"agree": 2, "disagree": 1}, "mean_difference": 0.0903, "mean_absolute_difference_as_percent_of_the_mean_size": 20.9, "mean_absolute_difference_in_changes_between_members_as_percent_of_their_mean_size": 30.8}, "r²SCAN with spin–orbit coupling against r²SCAN": {"on_each_member's_sign": {"agree": 2, "disagree": 0, "too_close_to_tell": 1}, "on_each_pair's_order": {"agree": 2, "disagree": 0, "too_close_to_tell": 1}, "mean_difference": 0.0277, "mean_absolute_difference_as_percent_of_the_mean_size": 4.2, "mean_absolute_difference_in_changes_between_members_as_percent_of_their_mean_size": 6.7}}}, {"quantity": "the mean weak-field Hall coefficient at 295 K, for equal relaxation times, in 1e-10 m³/C", "methods_and_checks": ["Plane-wave PAW DFT, on perfect crystals at zero pressure, some of which may really be disordered, or stable only at another pressure or temperature. The main method is r²SCAN. Every method takes the main one's 0 K lattice. The transport is semiclassical, and the scattering isn't calculated: all states are assumed to have equal times. The mean is a third of the Hall tensor's trace, and is negative for electrons. Our Hall coefficients missed their lab check, which was fixed beforehand for equal paths. In 15 nonmagnetic compounds at room temperature, two of them silicides and none an aluminide, the main method's differed from the measured ones by a median 59%, with one sign wrong, and 5 of 14 elements' signs were wrong too. For equal times the compounds' differed by 57%, with no sign wrong. With the phonons' own scattering they differed by 39%, with no sign wrong, in the 14 that gave a value. Most of the measurements are of films or were read off figures, and three doubtful ones were left out. Other studies of three of our worst misses, which we looked for only afterwards, differ from those used by up to tenfold and lie nearer to ours, so these figures may overstate our errors up to twofold."], "members": [{"member": "ScAg2 (I4/mmm)", "note": "The mean Hall coefficient's sign depends on the scattering: r²SCAN's for equal paths is the opposite of that for equal times and the phonons' own scattering in r²SCAN, PBEsol and RPBE, and so may be wrong.", "r²SCAN": -1.69, "PBEsol": -1.58, "LAK": -1.64, "HSE06": -2.09, "r²SCAN with spin–orbit coupling": -1.64}, {"member": "YAg2 (I4/mmm)", "r²SCAN": -2.02, "PBEsol": -2.06, "LAK": -1.76, "HSE06": -2.06, "r²SCAN with spin–orbit coupling": -1.98}, {"member": "LuAg2 (I4/mmm)", "r²SCAN": -2.25, "PBEsol": -2.22, "LAK": -2.1, "HSE06": -2.25, "r²SCAN with spin–orbit coupling": -2.09}], "agreement": {"margin": 0.05, "all methods": {"on_each_member's_sign": {"agree": 3, "disagree": 0}, "on_each_pair's_order": {"agree": 2, "disagree": 0, "too_close_to_tell": 1}}, "PBEsol against r²SCAN": {"on_each_member's_sign": {"agree": 3, "disagree": 0}, "on_each_pair's_order": {"agree": 3, "disagree": 0}, "mean_difference": 0.0333, "mean_absolute_difference_as_percent_of_the_mean_size": 3.0, "mean_absolute_difference_in_changes_between_members_as_percent_of_their_mean_size": 26.8}, "LAK against r²SCAN": {"on_each_member's_sign": {"agree": 3, "disagree": 0}, "on_each_pair's_order": {"agree": 3, "disagree": 0}, "mean_difference": 0.153, "mean_absolute_difference_as_percent_of_the_mean_size": 7.7, "mean_absolute_difference_in_changes_between_members_as_percent_of_their_mean_size": 37.5}, "HSE06 against r²SCAN": {"on_each_member's_sign": {"agree": 3, "disagree": 0}, "on_each_pair's_order": {"agree": 2, "disagree": 0, "too_close_to_tell": 1}, "mean_difference": -0.147, "mean_absolute_difference_as_percent_of_the_mean_size": 7.4, "mean_absolute_difference_in_changes_between_members_as_percent_of_their_mean_size": 71.4}, "r²SCAN with spin–orbit coupling against r²SCAN": {"on_each_member's_sign": {"agree": 3, "disagree": 0}, "on_each_pair's_order": {"agree": 3, "disagree": 0}, "mean_difference": 0.0833, "mean_absolute_difference_as_percent_of_the_mean_size": 4.2, "mean_absolute_difference_in_changes_between_members_as_percent_of_their_mean_size": 21.4}}}, {"quantity": "the mean weak-field Hall coefficient at 295 K, for the phonons' own scattering, in 1e-10 m³/C", "methods_and_checks": ["Plane-wave PAW DFT, on perfect crystals at zero pressure, some of which may really be disordered, or stable only at another pressure or temperature. The main method is r²SCAN. The linearised Boltzmann equation was solved at 295 K, at each functional's own 0 K lattice and without spin–orbit coupling, with harmonic phonons and their couplings from density-functional perturbation theory. It leaves out thermal expansion, anharmonicity, defects and all other scattering. The mean is a third of the Hall tensor's trace, and is negative for electrons. Our Hall coefficients missed their lab check, which was fixed beforehand for equal paths. In 15 nonmagnetic compounds at room temperature, two of them silicides and none an aluminide, the main method's differed from the measured ones by a median 59%, with one sign wrong, and 5 of 14 elements' signs were wrong too. For equal times the compounds' differed by 57%, with no sign wrong. With the phonons' own scattering they differed by 39%, with no sign wrong, in the 14 that gave a value. Most of the measurements are of films or were read off figures, and three doubtful ones were left out. Other studies of three of our worst misses, which we looked for only afterwards, differ from those used by up to tenfold and lie nearer to ours, so these figures may overstate our errors up to twofold."], "members": [{"member": "ScAg2 (I4/mmm)", "r²SCAN": -1.11, "PBEsol": -0.962, "RPBE": -1.28}, {"member": "YAg2 (I4/mmm)", "r²SCAN": -1.37, "PBEsol": -1.29, "RPBE": -1.91}, {"member": "LuAg2 (I4/mmm)", "r²SCAN": -1.79, "PBEsol": -1.74, "RPBE": -1.81}], "agreement": {"margin": 0.05, "all methods": {"on_each_member's_sign": {"agree": 3, "disagree": 0}, "on_each_pair's_order": {"agree": 2, "disagree": 1}}, "PBEsol against r²SCAN": {"on_each_member's_sign": {"agree": 3, "disagree": 0}, "on_each_pair's_order": {"agree": 3, "disagree": 0}, "mean_difference": 0.0927, "mean_absolute_difference_as_percent_of_the_mean_size": 6.5, "mean_absolute_difference_in_changes_between_members_as_percent_of_their_mean_size": 14.4}, "RPBE against r²SCAN": {"on_each_member's_sign": {"agree": 3, "disagree": 0}, "on_each_pair's_order": {"agree": 2, "disagree": 1}, "mean_difference": -0.243, "mean_absolute_difference_as_percent_of_the_mean_size": 17.1, "mean_absolute_difference_in_changes_between_members_as_percent_of_their_mean_size": 76.5}}}, {"quantity": "the transverse magnetoresistance at 295 K, in 10 T and for a path of 10 nm, in %", "methods_and_checks": ["Plane-wave PAW DFT, on perfect crystals at zero pressure, some of which may really be disordered, or stable only at another pressure or temperature. The main method is r²SCAN. Every method takes the main one's 0 K lattice. The transport is semiclassical, and the scattering isn't calculated: all states are assumed to have equal paths. It's a mean over three axes at right angles, and has no lab check."], "members": [{"member": "ScAg2 (I4/mmm)", "r²SCAN": 0.43, "PBEsol": 0.47, "LAK": 0.4, "HSE06": 0.41, "r²SCAN with spin–orbit coupling": 0.42}, {"member": "YAg2 (I4/mmm)", "r²SCAN": 0.6, "PBEsol": 0.63, "LAK": 0.57, "HSE06": 0.63, "r²SCAN with spin–orbit coupling": 0.6}, {"member": "LuAg2 (I4/mmm)", "r²SCAN": 0.83, "PBEsol": 0.93, "LAK": 0.69, "HSE06": 0.78, "r²SCAN with spin–orbit coupling": 0.78}], "agreement": {"margin": 0.01, "all methods": {"on_each_member's_sign": {"agree": 3, "disagree": 0}, "on_each_pair's_order": {"agree": 3, "disagree": 0}}, "PBEsol against r²SCAN": {"on_each_member's_sign": {"agree": 3, "disagree": 0}, "on_each_pair's_order": {"agree": 3, "disagree": 0}, "mean_difference": 0.0567, "mean_absolute_difference_as_percent_of_the_mean_size": 9.1, "mean_absolute_difference_in_changes_between_members_as_percent_of_their_mean_size": 17.5}, "LAK against r²SCAN": {"on_each_member's_sign": {"agree": 3, "disagree": 0}, "on_each_pair's_order": {"agree": 3, "disagree": 0}, "mean_difference": -0.0667, "mean_absolute_difference_as_percent_of_the_mean_size": 10.8, "mean_absolute_difference_in_changes_between_members_as_percent_of_their_mean_size": 27.5}, "HSE06 against r²SCAN": {"on_each_member's_sign": {"agree": 3, "disagree": 0}, "on_each_pair's_order": {"agree": 3, "disagree": 0}, "mean_difference": -0.0133, "mean_absolute_difference_as_percent_of_the_mean_size": 5.4, "mean_absolute_difference_in_changes_between_members_as_percent_of_their_mean_size": 20.0}, "r²SCAN with spin–orbit coupling against r²SCAN": {"on_each_member's_sign": {"agree": 3, "disagree": 0}, "on_each_pair's_order": {"agree": 3, "disagree": 0}, "mean_difference": -0.02, "mean_absolute_difference_as_percent_of_the_mean_size": 3.2, "mean_absolute_difference_in_changes_between_members_as_percent_of_their_mean_size": 12.5}}}]}